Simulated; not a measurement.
{"formula": "MgAl5", "space_group": "Amm2", "property": "relaxed structure and formation energy", "method": {"name": "r²SCAN", "program": "dft", "known_error": "On alloys and other crystals with few anions or none in our tests, it missed measured formation enthalpies by 0.05 eV per atom and volumes by 1.5% on average. Its competing phases and elements may have used any of our builds. Put on one zero, their energies agreed within 0.13 meV per atom in nine of ten, but about one magnetic run in fifty ended in another state."}, "notes": ["A learned potential took the relaxation's first steps, and DFT finished it. No distortion of lower symmetry was looked for, except any that an order of spins or orbitals brings, so the crystal may be unstable against one.", "The hull is built from a list of measured and predicted phases of these elements, in the same method. Most of those were relaxed by a learned potential and then loosely by DFT, which in a few left the potential's cell as it was.", "The states at the Fermi level are averaged over about 0.1 eV.", "A label such as Al1 counts that element's sites, in the structure's order.", "The formation energy is relative to hcp Mg and fcc Al."], "values": {"formation_energy_eV_per_atom": 0.051, "energy_above_hull_meV_per_atom": 57, "cohesive_energy_eV_per_atom": 3.23, "band_gap_eV": 0.0, "states_at_fermi_level_per_eV_per_atom": 0.37, "unenhanced_sommerfeld_coefficient_mJ_per_K2_per_mol_of_atoms": 0.88, "density_g_per_cm3": 2.61, "volume_Å3_per_atom": 16.89, "magnetic_order": "none", "dimensions_of_bonding": 3, "is_polar": true, "nearest_neighbours_Å": {"Al–Al": 2.78, "Mg–Mg": 2.86}, "neighbours": {"Mg": "2 Mg at 2.86 Å and 10 Al (6 at 2.91 and 4 at 2.92 Å) [anticuboctahedron]", "Al1": "10 Al (2 at 2.78, 2 at 2.86 and 6 at 2.88 Å) and 2 Mg at 2.92 Å [anticuboctahedron]", "Al2": "10 Al (2 at 2.78, 4 at 2.86 and 4 at 2.90 Å) and 2 Mg at 2.92 Å [anticuboctahedron]", "Al3": "10 Al at 2.84 to 2.97 Å and 2 Mg at 2.91 Å [anticuboctahedron]", "Al4": "8 Al at 2.81 to 2.97 Å and 4 Mg at 2.91 Å [anticuboctahedron]", "Al5": "12 Al at 2.81 to 2.88 Å [anticuboctahedron]"}, "lowest_mixture_of_other_formulas": [{"formula": "MgAl2", "space_group": "P6_3/mmc", "share_of_atoms": 0.5, "formation_energy_eV_per_atom": -0.012, "structure_is_from": "the Materials Project"}, {"formula": "Al", "share_of_atoms": 0.5}], "energy_above_that_mixture_meV_per_atom": 57}, "structure": {"cell": {"a": 4.737, "b": 2.863, "c": 14.944}, "sites": [["Mg", "2a", 0, 0, 0], ["Al", "2a", 0, 0, 0.3299], ["Al", "2a", 0, 0, 0.6706], ["Al", "2b", 0.5, 0, 0.1135], ["Al", "2b", 0.5, 0, 0.4396], ["Al", "2b", 0.5, 0, 0.7776]], "relaxed_in": "r²SCAN", "before_relaxation": {"source": "a calculated one from the Alexandria database", "space_group": "Amm2", "cell": {"a": 4.797, "b": 2.887, "c": 15.189}, "sites": [["Mg", "2a", 0, 0, 0], ["Al", "2a", 0, 0, 0.329], ["Al", "2a", 0, 0, 0.6707], ["Al", "2b", 0.5, 0, 0.1132], ["Al", "2b", 0.5, 0, 0.4389], ["Al", "2b", 0.5, 0, 0.7769]]}}, "notes_on_the_results": {"notes": ["Only estimates put some other structures of this formula higher, so one may still be lower. They rest on stored DFT results in the DFT code's r²SCAN+rVV10, shifted by a fit to the scale of the DFT code's r²SCAN. Only the shift depends on structures that a learned potential relaxed. The nearest are in space groups R32, Cm and P-6m2, and are estimated to lie about 5, 5 and 10 meV per atom higher.", "The relaxed crystal is itself among the listed phases, one built by analogy.", "No moments survive from a start with parallel spins."]}, "run_times": {"relaxation_and_ground_state": ["The learned potential PET-MAD, first guess at the structure, which DFT may not use (6 atoms): 11 s on 4 vCPUs (AMD EPYC).", "r²SCAN single point, 4 runs (6 atoms): from 8 s (336 k-points, light settings) to 14 s (972 k-points) on 4 vCPUs, summing to 47 s.", "r²SCAN relaxation (6 atoms, 360 k-points, 7 steps): 16 s on 4 vCPUs (AMD EPYC).", "r²SCAN relaxation (6 atoms, 972 k-points, 6 steps): 11 s on 16 vCPUs (AMD EPYC).", "r²SCAN single point with band energies (6 atoms, 450 k-points, bands at 373 k-points): 7 s on 16 vCPUs (AMD EPYC).", "Together these used 9.7 vCPU-minutes."]}}